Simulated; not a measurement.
{"formula": "La2RuPt3P4", "space_group": "P-4m2", "property": "magnetic ground state among collinear orders", "method": {"name": "r²SCAN", "program": "dft", "known_error": "On metals with no moment on V to Ni or in an f shell in our tests, it told rightly whether a magnet has a net moment or is an antiferromagnet in 4 of 7, gave moments to 7 of 18 that have no magnetic order, and made weak magnets' moments several times too large. Its competing phases and elements may have used any of our builds. Put on one zero, their energies agreed within 0.13 meV per atom in nine of ten, but about one magnetic run in fifty ended in another state."}, "notes": ["The moments are spins alone, and a site's is that within a sphere whose radius is about 0.4 of its atom's shortest bond.", "The values with spin–orbit coupling rest on a further run, with no atom moved and the spins started along c. All the others leave it out.", "The magnetic orders were compared without spin–orbit coupling, which is strong on Ru, and can change which is lowest.", "r²SCAN can give a metal moments that are too large, or that the real one lacks, and can choose the wrong order."], "caution": "Some of these results are doubtful; see the notes after them.", "values": {"magnetic_order": "antiferromagnetic", "kind_of_order_is_decided_in_this_method": true, "net_moment_μB_per_formula_unit": 0.0, "site_moments_μB": {"Ru": [0.55, -0.55]}, "with_spin_orbit": {"sizes_of_spin_moments_μB": {"Ru": 0.52}}, "without_it_on_the_same_k_points": {"sizes_of_spin_moments_μB": {"Ru": 0.53}}, "list_of_orders": [{"order": "the ground state's order (spins opposed in all of the Ru–Ru pairs at 4.25 Å and none at 9.76 Å)", "energy_meV_per_magnetic_atom": -7.5}, {"order": "spins opposed in all of the Ru–Ru pairs at 4.25 Å and all at 9.76 Å", "energy_meV_per_magnetic_atom": -5.7}, {"order": "spins opposed in none of the Ru–Ru pairs at 4.25 Å and all at 9.76 Å (0.4 μB on Ru)", "energy_meV_per_magnetic_atom": -1.7}, {"order": "parallel spins (0.4 μB on Ru)", "energy_meV_per_magnetic_atom": 0}]}, "structure": {"cell": {"a": 4.263, "c": 9.719}, "sites": [["La", "2g", 0, 0.5, 0.2539], ["Ru", "1a", 0, 0, 0], ["Pt", "1b", 0.5, 0.5, 0], ["Pt", "2g", 0, 0.5, 0.6148], ["P", "1c", 0.5, 0.5, 0.5], ["P", "1d", 0, 0, 0.5], ["P", "2g", 0, 0.5, 0.8679]], "relaxed_in": "r²SCAN", "starting_structure": "a calculated one from the Alexandria database"}, "ground_state": {"method": "r²SCAN", "program": "dft", "energy_above_hull_meV_per_atom": 108}, "notes_on_the_results": {"notes": ["By their coarse meshes of k-points, the list's energies can be several meV off.", "Spins are opposed in all of the Ru–Ru pairs at 4.26 Å and in none at 6.03 Å. The spins form alternating (110) layers, 3.0 Å apart.", "This is the lowest state found from eight collinear starts. The list's distances and energies, per Ru, are from rougher runs with fewer k-points, on the structure relaxed from parallel spins. With the two compared states relaxed and with the full k-points, this state lies 8.1 meV per Ru below parallel spins. The list leaves out further states, from +18.1 up."]}}